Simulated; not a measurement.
{"formula": "Ba2ZnO3", "space_group": "C2/c", "property": "point defect", "of": {"defect": "La on Ba's site", "site": ["Ba", "8f", 0.2409, 0.1037, 0.925]}, "method": {"name": "r²SCAN supercell at one k-point, searched from several starting structures in PBEsol, relaxed in VASP, given its energies by single points in our DFT code, corrected for its size, and set against HSE06's band edges", "program": "VASP 6.6.1 for the supercells' structures, with our DFT code for their energies, our DFT code for the band edges and the permittivity, and pydefect 0.10.1 for the correction", "known_error": "Twenty donors' levels were 0.15 eV from measured ones on average, but the seven deeper than 0.1 eV were 0.4 off and the worst 1.4; formation energies were 0.5 eV off for Schottky and Frenkel pairs, nearly all in halides, and a like calculation of neutral oxygen vacancies was 0.8 eV off. All those tests but the oxygen vacancies' had VASP's energies for the supercells, and not our DFT code's. The cells weren't relaxed again in our DFT code, which would usually change the energies only slightly."}, "notes": ["Where La has a partly filled d or f shell, its levels are less sure, since r²SCAN misplaces such a shell.", "This La has its usual valence at a charge of +1, so at −1 the last electrons may be trapped on the host's atoms beside it. Only the nearest neighbours are listed, so longer bonds may be left out. HSE06 often makes so wide a gap too narrow, by a few tenths of an eV or, in the widest, by over 2 eV, so levels may lie further from one edge or both than is given, and one just inside the true gap may be missed. The edges' error also passes into the formation energies of charged states, and of those with a shallow or localised carrier.", "The remaining notes are on the crystal's structure and ground state.", "The gap in r²SCAN is typically 20 to 30% too narrow, by our tests."], "caution": "Some of these results are doubtful; see the notes after them.", "structure": {"cell": {"a": 5.849, "b": 11.374, "c": 12.585, "beta": 93.29}, "sites": [["Ba", "8f", 0.2336, 0.2051, 0.3474], ["Ba", "8f", 0.2409, 0.1037, 0.925], ["Zn", "8f", 0.2294, 0.4983, 0.8362], ["O", "4e", 0, 0.003, 0.25], ["O", "4e", 0, 0.4063, 0.25], ["O", "8f", 0.1818, 0.3297, 0.8669], ["O", "8f", 0.2271, 0.0985, 0.5352]], "relaxed_in": "r²SCAN", "starting_structure": "a measured one from the Crystallography Open Database"}, "values": {"host_band_gap_eV": 4.41, "stable_charges": null, "transition_levels": [{"charges": "+1/0", "above_valence_band_eV": null, "below_conduction_band_eV": null}], "formation_energy_with_fermi_level_at_valence_band_top_eV": {"+1": -2.18, "0": null}, "formation_energy_with_fermi_level_in_mid_gap_eV": 0.02, "growth_for_these_energies": {"favours_the_defect": "most", "chemical_potentials_from_elements_at_0_K_eV": {"La": -3.94, "Ba": -2.04}, "in_equilibrium_with": ["solid BaZn₁₃ from the Materials Project", "solid BaLa₂O₄ from the Materials Project", "solid BaLa₂ZnO₅ from the Materials Project"]}}, "ground_state": {"method": "r²SCAN", "program": "our DFT code", "energy_above_hull_meV_per_atom": 0, "magnetic_order": "none"}, "notes_on_the_results": {"notes": ["Charges from +1 to −1 were calculated, in a supercell of 72 atoms whose images lie 10.5 Å apart. There, at one mean-value k-point, away from Γ, VASP relaxed ten defect structures with PBEsol, and then, with r²SCAN, the best at each charge that the defect held. A relaxation stops, often at its first step in the second functional, once it is predicted to gain under 4 meV more in the first or 8 meV in the second, and that gain is counted. One that runs out of steps may have up to 50 meV left. The size correction (after Kumagai and Oba) uses a static permittivity of 17 to 22 by axis. Of two sites it is on the one that is lowest at a charge of +1, by 0.20 eV in PBEsol. Its other charges were started only there, and on another site its levels may differ.", "Aligned by the mean electrostatic potential, HSE06's valence-band top lies 0.81 eV below r²SCAN's, and its conduction-band bottom 0.21 eV above r²SCAN's, whose gap is 3.39 eV with the supercell's settings. Unless it is said below, a deep level stays put while those edges move, so its depth changes by that edge's shift.", "The formation energies and levels are from single points in our DFT code with r²SCAN, at the same k-point, on the structures that VASP relaxed: the perfect cell's and the defect's at charges of +1, 0 and −1. The elements' energies are our DFT code's too, as the chemical potentials are. The structures, the spins, the orbitals that decide which states count and the trapped electron's binding are VASP's. So are r²SCAN's own gap and band edges above.", "The level (+1/0) isn't settled: at a charge of 0, the search for a trapped electron found only one that has at most a quarter of its orbital on any one atom, and whose depth this method can't give. Such a carrier can still be a small polaron that one atom shares with its neighbours. By r²SCAN or r²SCAN+rVV10, with the self-interaction taken out, most that we examined had over two thirds of their orbital on seven atoms. Whatever that state's energy, the charges +1 and −1 cross 3.81 eV above the valence-band top and 0.60 eV below the conduction-band bottom, so the donor level is at least that deep.", "At a charge of +1, it has 7 O at 2.46 to 3.08 Å and 1 Zn at 3.16 Å, where Ba had 7 O at 2.69 to 3.12 Å and 1 Zn at 3.22 Å. At a charge of −1, it has 7 O at 2.17 to 2.88 Å and 1 Zn at 3.15 Å, where Ba had 7 O at 2.69 to 3.12 Å and 1 Zn at 3.22 Å, and 2 O atoms have moved 0.7 to 0.9 Å towards the defect's site.", "These further numbers aren't settled. A state at a charge of 0 isn't counted, since a carrier might trap itself more deeply. If it is counted, then by r²SCAN's own states, at +1, 0 and −1, the metastable (+1/0) lies 0.30 eV below the conduction-band bottom. At a charge of 0 the search for a trapped electron found one that is bound by 0.42 eV, but only 19% of it lies on its leading atom. The distortion that traps the electron costs 1.50 eV, so that its light would peak at 2.49 eV.", "Whether a charge more negative than 0 is stable isn't known, since that turns on an energy that this method can't give.", "These numbers aren't settled, and are only for information. The charges that came out stable are +1 and −1. With the Fermi level at the valence-band top, the formation energy came out at 2.21 eV or less at a charge of 0 and 5.44 eV at −1. A bound isn't a run's energy, but that of the next charge with a weakly bound carrier added. Counted from the valence-band top, the runs put the level (+1/−1) at 3.81 eV.", "O₂ is taken as no richer than at 1000 K and 1 bar, and all else is at 0 K. With the Fermi level less than 2.18 eV above the valence-band top its energy is below zero, so it would form until it had pushed the Fermi level back."]}, "run_times": {"this_property": ["Our DFT code, r²SCAN single point, 5 runs: from 13 s (24 atoms, 24 k-points) to 71 s (72 atoms, 1 k-point, spin-polarised) on 4 vCPUs, summing to 4.1 min.", "Our DFT code, HSE06 single point with band energies (24 atoms, 20 k-points, bands at 1 k-point): 2.6 min on 16 vCPUs (AMD EPYC).", "Our DFT code, r²SCAN single point with band energies (24 atoms, 50 k-points, bands at 4 k-points): 10 s on 16 vCPUs (AMD EPYC).", "Our DFT code, r²SCAN DFPT Γ-point phonons, permittivity and Born charges with their ground state (24 atoms, 24 k-points, further k-points of its own for the field's response): 72 s on 16 vCPUs (AMD EPYC).", "pydefect, finite-size charge corrections, 15 runs: 2 to 4 s each on 4 vCPUs (AMD EPYC), summing to 37 s.", "Its runs, timed or not, include those on the perfect crystal, and any on an element, but not those behind its hull of competing phases."]}}